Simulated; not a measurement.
{"formula": "Ba4MnRuO8", "space_group": "Cmmm", "property": "effective masses", "method": {"name": "r²SCAN+U without spin–orbit coupling or phonons, as the bare bands' conductivity masses, averaged over each edge's carriers at 300 K", "program": "The DFT code and BoltzTraP2 26.3.1", "known_error": "We have no test on magnets, whose masses depend strongly on the functional and the U."}, "notes": ["A carrier's mass is the harmonic mean over directions.", "The distance to the next band is the least at one k-point, among the states within 0.1 eV of the edge.", "The moments are held in their order, which a real crystal may have lost at 300 K. Another order, even of nearly the same energy, can halve or double a heavy mass.", "Values are capped at 50 mₑ. A heavier mass is only rough, and the interpolation's noise can make it far too light.", "These masses can depend strongly on the U, and with the same U two codes differed by a quarter in one of our tests. Real carriers in such a crystal may hop as small polarons, which are left out.", "The remaining notes are on the crystal's structure and ground state.", "r²SCAN+U can choose the wrong magnetic order, or give one to a crystal that really has none."], "caution": "Some of these results are doubtful; see the notes after them.", "structure": {"cell": {"a": 5.75, "b": 13.087, "c": 5.748}, "sites": [["Ba", "4i", 0, 0.3557, 0], ["Ba", "4j", 0, 0.1425, 0.5], ["Mn", "2a", 0, 0, 0], ["Ru", "2c", 0.5, 0, 0.5], ["O", "4i", 0, 0.1476, 0], ["O", "4j", 0, 0.3477, 0.5], ["O", "8o", 0.2593, 0, 0.2587]], "relaxed_in": "r²SCAN+U (U = 1.7 eV on Mn)", "starting_structure": "a guess, made by putting other elements into another crystal's structure, and relaxing or resizing it with learned potentials"}, "values": {"electron_mass_mₑ": 0.6, "electron_masses_by_direction_mₑ": {"along c": 0.4, "along a": 0.4, "along b": "over 50"}, "electron_density_of_states_mass_mₑ": 1.1, "effective_density_of_conduction_states_at_300_K_per_cm3": 3e+19, "distance_to_the_next_conduction_band_of_its_spin_eV": 0.17, "hole_mass_mₑ": 0.59, "hole_masses_by_direction_mₑ": {"along c": 0.39, "along a": 0.39, "along b": "over 50"}, "hole_density_of_states_mass_mₑ": 1.8, "effective_density_of_valence_states_at_300_K_per_cm3": 6.2e+19, "distance_to_the_next_valence_band_of_its_spin_eV": 0.62}, "ground_state": {"method": "r²SCAN+U", "program": "dft", "energy_above_hull_meV_per_atom": 0, "magnetic_order": "antiferromagnetic", "kind_of_order_is_decided_in_this_method": false}, "notes_on_the_results": {"notes": ["Electrons: 0.40 mₑ along c, 0.40 along a and 640 along b, with a harmonic mean of 0.60. Their density-of-states mass, with all bands and valleys, is 1.13 mₑ. At the edge's own wavevector, the next band of its spin lies 0.27 eV higher. Among the states within 0.1 eV of the edge, that vertical distance falls to about 0.17 eV.", "Holes: 0.39 mₑ along c, 0.39 along a and over 100000 along b, with a harmonic mean of 0.59. Their density-of-states mass, with all bands and valleys, is 1.83 mₑ. At the edge's own wavevector, the next band of its spin lies 0.74 eV lower. Among the states within 0.1 eV of the edge, that vertical distance falls to about 0.62 eV.", "The gap of these bands, 0.68 eV, is well under HSE06's, 1.88, but HSE06 can overstate the gaps of such compounds, so either may be the nearer.", "The magnetic cell is twice as large as the crystal's primitive cell. That folds the bands, so the next band can be the same one, brought from another wavevector.", "The remaining notes are on the crystal's structure and ground state.", "The magnetic order is undecided, since the lowest states are too close to rank with confidence.", "The crystal has moments on Ru, which has no U, and in our tests on such compounds the gap in r²SCAN+U was typically a third of HSE06's.", "The ground state leaves out spin–orbit coupling, which is strong on Ru, and can change or remove the moments, and with them the order and any gap."]}, "run_times": {"this_property": ["r²SCAN+U single point with band energies, 7 runs (28 atoms, 100 k-points, spin-polarised): from 19 s (bands at 1 k-point) to 97 s (bands at 320 k-points) on 16 vCPUs (AMD EPYC), summing to 6.6 min.", "BoltzTraP2, band interpolation and Boltzmann transport (28 atoms, 10 bands, 419 irreducible k-points): 14 s on 4 vCPUs (AMD EPYC).", "Together these used 1.8 vCPU-hours."]}}